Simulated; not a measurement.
{"formula": "Ni3PoO6", "space_group": "R3", "property": "effective masses", "method": {"name": "r²SCAN+U without spin–orbit coupling or phonons, as the bare bands' conductivity masses, averaged over each edge's carriers at 300 K", "program": "The DFT code and BoltzTraP2 26.3.1"}, "notes": ["A carrier's mass is the harmonic mean over directions.", "The distance to the next band is the least at one k-point, among the states within 0.1 eV of the edge.", "A density-of-states mass is that of one band with both spins which would hold as many carriers.", "Spin–orbit coupling on its heavy atoms can change the masses markedly.", "The moments are held in their order, which a real crystal may have lost at 300 K. Another order, even of nearly the same energy, can halve or double a heavy mass.", "These masses can depend strongly on the U, and with the same U two codes differed by a quarter in one of our tests. Real carriers in such a crystal may hop as small polarons, which are left out.", "Coordinates of k are in the reciprocal axes of the conventional cell.", "The remaining notes are on the crystal's structure and ground state.", "Nearly all the compounds of Po from which the hull is built are copies of like elements' compounds, so a missing competing phase is likelier than usual.", "Without spin–orbit coupling, the gap in r²SCAN+U of a compound of Pb, Bi or Po can be far wider than the real one, as it is in PbTe and Bi₂Te₃.", "r²SCAN+U can choose the wrong magnetic order, or give one to a crystal that really has none."], "caution": "Some of these results are doubtful; see the notes after them.", "structure": {"cell": {"a": 5.201, "c": 14.006}, "sites": [["Ni", "3a", 0, 0, 0], ["Ni", "3a", 0, 0, 0.2039], ["Ni", "3a", 0, 0, 0.4985], ["Po", "3a", 0, 0, 0.7001], ["O", "9b", 0.0305, 0.6643, 0.7668], ["O", "9b", 0.0289, 0.3657, 0.267]], "relaxed_in": "r²SCAN+U (U = 2.4 eV on Ni)", "starting_structure": "a guess, made by putting other elements into another crystal's structure, with its cell estimated from like compounds, by learned potentials and a fit to DFT's volumes"}, "values": {"electron_mass_mₑ": 0.4, "electron_masses_by_direction_mₑ": {"in the ab plane": 0.41, "along c": 0.39}, "electron_density_of_states_mass_mₑ": 0.25, "effective_density_of_conduction_states_at_300_K_per_cm3": 3.2e+18, "conduction_bottom_at": "Γ", "distance_to_the_next_conduction_band_of_its_spin_eV": 3.43, "distance_to_the_conduction_bottom_of_the_other_spin_eV": 0.07, "hole_mass_mₑ": 3.7, "hole_masses_by_direction_mₑ": {"in the ab plane": 3.8, "along c": 3.5}, "hole_density_of_states_mass_mₑ": 3.2, "effective_density_of_valence_states_at_300_K_per_cm3": 1.4e+20, "valence_top_at": "near k = (0, 0, 0.6)", "distance_to_the_next_valence_band_of_its_spin_eV": 0.04, "distance_to_the_valence_top_of_the_other_spin_eV": 0.16}, "ground_state": {"method": "r²SCAN+U", "program": "dft", "energy_above_hull_meV_per_atom": 34, "magnetic_order": "ferrimagnetic"}, "notes_on_the_results": {"notes": ["The gap of these bands, 0.48 eV, is well under HSE06's, 1.28, but HSE06 can overstate the gaps of such compounds, so either may be the nearer.", "The real crystal may be a metal, without these band edges."], "on_the_method": {"known_error": "We have no test on magnets or on bands as narrow as its holes', whose masses depend strongly on the functional and the U, and whose real carriers often hop as small polarons."}}, "run_times": {"this_property": ["r²SCAN+U single point with band energies, 6 runs (10 atoms, 7×7×7 k-mesh, spin-polarised): from 38 s (bands at 38 k-points) to 93 s (bands at 320 k-points) on 16 vCPUs, summing to 5.8 min.", "BoltzTraP2, band interpolation and Boltzmann transport (10 atoms, 7 bands, 484 irreducible k-points): 33 s on 4 vCPUs (AMD EPYC).", "Together these used 95 vCPU-minutes."]}}